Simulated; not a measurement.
{"formula": "Sc2SbTe", "space_group": "P4/mmm", "property": "surface energy and work function", "of": {"face": "(1 0 0)", "termination": "half a plane of ScTe, with ScSb at 2.07 Å beneath it as cut"}, "method": {"name": "r²SCAN+rVV10 on a slab", "program": "dft", "known_error": "In our r²SCAN tests, work functions were 0.2 eV too low on average and up to 0.7 (37 faces of 16 crystals), and five elements' mean surface energies within 21% of measurement; compounds' are untested."}, "notes": ["The surface stress is rough: in our test on one face of a metal, it went from 0.8 to 1.9 N/m with the mesh and the thickness.", "The cut leaves half of one plane on each side, and a face that ends in a whole plane can have very different values.", "The cut breaks 8.3 Sc–Sb (2.93 Å) and 8.3 Sc–Te (2.93 Å) bonds per nm², for the two new faces together.", "The slab is bare and stoichiometric. A learned potential (PET-OMat) chose its cut and starting positions, from which r²SCAN+rVV10 relaxed it. A reconstruction may have been missed, and no other thickness was tried.", "The values leave out spin–orbit coupling."], "caution": "The crystal's structure or ground state is in some doubt; see the notes after the results.", "structure": {"cell": {"a": 4.141, "c": 5.853}, "sites": [["Sc", "1a", 0, 0, 0], ["Sc", "1d", 0.5, 0.5, 0.5], ["Sb", "1b", 0, 0, 0.5], ["Te", "1c", 0.5, 0.5, 0]], "relaxed_in": "r²SCAN+rVV10", "starting_structure": "a calculated one from the Alexandria database", "slab": {"atoms": 32, "thickness_A": 16.6, "surface_cell": {"a": 5.85, "b": 8.28, "gamma": 90.0}}}, "values": {"surface_energy_J_per_m2": 0.9, "work_function_eV": 3.4, "tensile_surface_stress_averaged_over_directions_N_per_m": 0.9, "outer_atoms_move_out_from_slab_middle_A": {"Sc": -0.45, "Te": 0.16}}, "ground_state": {"method": "r²SCAN+rVV10", "program": "dft", "energy_above_hull_meV_per_atom": 40, "magnetic_order": "none"}, "notes_on_the_results": {"notes": ["Another cut of this face gives 0.91 J/m².", "The remaining notes are on the crystal's structure and ground state.", "The crystal lies 40 meV per atom above another structure of this formula, one built by analogy with a form of Sc₂CTe, in space group P6_3/mmc."]}, "run_times": {"this_property": ["The learned potential PET-OMat, first guess at the structure, which DFT may not use (4 atoms): 7 s on 4 vCPUs (AMD EPYC).", "The learned potential PET-OMat, screening and relaxations of candidate slabs, 3 runs (at most 112 atoms): from 18 s (1 face) to 1.7 min (12 faces) on 16 vCPUs, summing to 2.5 min.", "r²SCAN+rVV10 relaxation in a fixed cell, 4 runs (cell with vacuum): from 14 s (12 atoms, 81 k-points, 4 steps) to 66 s (32 atoms, 35 k-points, 5 steps) on 16 vCPUs (Intel Xeon), summing to 2.4 min.", "r²SCAN+rVV10 single point, 5 runs: from 9 s (12 atoms, 196 k-points, cell with vacuum) to 54 s (32 atoms, 70 k-points, cell with vacuum) on 16 vCPUs, summing to 2.8 min.", "r²SCAN+rVV10 single point, 2 runs (4 atoms): 19 s (2,352 k-points) and 47 s (2,300 k-points) on 4 vCPUs (Intel Xeon).", "Together these used 2.1 vCPU-hours.", "These runs were for 4 cuts of its faces together."]}}